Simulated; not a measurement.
{"formula": "RhZn", "space_group": "Pm-3m", "property": "Raman spectrum", "method": {"name": "harmonic modes at Γ, from force constants by perturbation theory in r²SCAN", "program": "The DFT code, with our own scripts for the modes and their symmetries", "known_error": "In our tests on 8 metals, half of 23 measured Raman lines were met within 2.1%, but three were 13 to 15% off."}, "notes": ["The k-points can move a metal's low modes far: in our tests a denser mesh raised one by half in one metal, and made a large imaginary one real in another."], "structure": {"cell": {"a": 2.985}, "sites": [["Rh", "1a", 0, 0, 0], ["Zn", "1b", 0.5, 0.5, 0.5]], "relaxed_in": "r²SCAN", "starting_structure": "a calculated one from the Materials Project"}, "values": {"lines_allowed_by_symmetry": 0, "strongest_line_cm-1": null, "strongest_line_percent_of_area": null, "strongest_line_efficiency_1e-9_per_cm_per_sr": 0, "total_efficiency_1e-9_per_cm_per_sr": 0, "lines": [], "optical_modes_by_where_symmetry_allows_them": {"infrared": "T1u"}}, "ground_state": {"method": "r²SCAN", "program": "dft", "energy_above_hull_meV_per_atom": 0, "magnetic_order": "none"}, "notes_on_the_results": {"notes": ["There is no first-order Raman line. Weaker scattering by pairs of phonons isn't calculated.", "A separate calculation of its harmonic spectrum, by frozen waves, found no imaginary mode at its own wavevectors."]}, "run_times": {"this_property": ["r²SCAN DFPT Γ-point phonons with their ground state (2 atoms, 8,788 k-points): 37 s on 16 vCPUs (AMD EPYC)."]}}